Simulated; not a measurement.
{"formula": "BaAuBi", "space_group": "P6_3/mmc", "property": "orbital make-up of the electronic states", "method": {"name": "r²SCAN+rVV10, with Löwdin's projections of the states", "program": "our DFT code", "known_error": "In our tests on 61 crystals, our DFT code and VASP agreed within 0.05 eV on a centre and 1 point on a share nine times in ten, but another choice of orbitals often changes a share by 10 to 60% of itself, and typically moves a centre by 0.1 eV, or by 0.3 for an early metal's d and 0.7 for a metal's p."}, "notes": ["Our DFT code projects the states on free atoms' orbitals, made orthogonal by Löwdin's method, and our own script averages over energy, so counts and shares are approximate.", "A shell's centre is the mean energy of the middle 80% of its filled states, over all its element's atoms, and its marks are the means around their 10% and 90% points. Its count includes its share of the bonds, so a formally empty shell has one too.", "Energies are from the Fermi level, and states are counted down to −12 eV, or −17 for Ba 5p, Bi 6s and Bi 6p. A shell may have gaps between its marks, so its centre is a mean and needn't be a level. Weight in a distant band can pull a mark far out, and the centre too.", "Densities of states are of both spins, and are converged to about 5%, except beside narrow peaks and in dips. Those at the Fermi level are averaged over about 0.1 eV, so beside a steep edge they take in its tail.", "The rest of the states lies in shells that aren't named, such as most elements' outer s, or in no orbital, as between the atoms. Most metals' empty p shells aren't projected on, so their neighbours' counts and shares take in part of that weight.", "The empty d shell of Ba is projected on for the shares, and not for the counts.", "The d shell of Ba is wide enough to take in part of the neighbours' states, so its weight at the Fermi level can be too high.", "These states are calculated without spin–orbit coupling, which would split Au 5d, Ba 5p and Bi 6p."], "caution": "The crystal's structure or ground state is in some doubt; see the notes after the results.", "structure": {"cell": {"a": 4.906, "c": 9.28}, "sites": [["Ba", "2a", 0, 0, 0], ["Au", "2c", "1/3", "2/3", 0.25], ["Bi", "2d", "1/3", "2/3", 0.75]], "relaxed_in": "r²SCAN+rVV10", "starting_structure": "a calculated one from the Open Quantum Materials Database"}, "values": {"filled_shells": {"Ba 5p": {"electrons_per_atom": 6.0, "centre_eV": -14.12, "lower_mark_eV": -14.3, "upper_mark_eV": -13.7}, "Au 5d": {"electrons_per_atom": 9.8, "centre_eV": -4.7, "lower_mark_eV": -5.4, "upper_mark_eV": -3.9}, "Bi 6s": {"electrons_per_atom": 1.8, "centre_eV": -11.18, "lower_mark_eV": -11.8, "upper_mark_eV": -7.4}, "Bi 6p": {"electrons_per_atom": 4.4, "centre_eV": -2.5, "lower_mark_eV": -5.5, "upper_mark_eV": -1.0}}, "states_at_the_fermi_level_per_eV_per_atom": 0.038, "mean_states_per_eV_per_atom_in_ranges_from_the_fermi_level": {"−1.5 to 0 eV": 0.48, "−0.3 to 0 eV": 0.055, "0 to 0.3 eV": 0.033, "0 to 1.5 eV": 0.48}, "shares_at_the_fermi_level_percent": {"Bi 6p": 45, "Ba 5d": 21, "Au 5d": 12, "Bi 6s": 4, "the rest": 19}, "states_at_the_fermi_level_per_eV_per_atom_of_its_element": {"Ba 5d": 0.023, "Au 5d": 0.013, "Bi 6s": 0.004, "Bi 6p": 0.051}}, "ground_state": {"method": "r²SCAN+rVV10", "program": "our DFT code", "energy_above_hull_meV_per_atom": 0, "magnetic_order": "none"}, "notes_on_the_results": {"notes": ["Within 1.5 eV of the Fermi level the density of states, per eV and atom and averaged over about 0.1 eV, is highest (1.83) at −1.20 eV. It stays above half of that from −1.38 to −1.07 eV. Within 1.5 eV of the Fermi level it is lowest (0.027) at +0.05 eV.", "The remaining notes are on the crystal's structure and ground state.", "Learned potentials relaxed some other structures of this formula and put them higher, and DFT didn't calculate them, so one may still be lower."]}, "run_times": {"this_property": ["Our DFT code, r²SCAN+rVV10 single point with density of states, 2 runs (6 atoms, 324 k-points, 1,792-point k-mesh for the density of states): 12 to 13 s each on 16 vCPUs (AMD EPYC).", "Of these, the runs added for the analysis of the shells (methods run: r²SCAN+rVV10) used 3.2 vCPU-minutes.", "Of these, the runs added for the analysis of the Fermi level (methods run: r²SCAN+rVV10) used 3.5 vCPU-minutes.", "A calculation may also rest on runs that weren't added for it."]}}